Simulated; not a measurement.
{"formula": "Sc3ZrIn", "space_group": "C2/m", "property": "magnetic ground state among collinear orders", "method": {"name": "r²SCAN", "program": "dft", "known_error": "On metals with no moment on V to Ni or in an f shell in our tests, it told rightly whether a magnet has a net moment or is an antiferromagnet in 4 of 7, gave moments to 7 of 18 that have no magnetic order, and made weak magnets' moments several times too large. Its competing phases and elements may have used any of our builds. Put on one zero, their energies agreed within 0.13 meV per atom in nine of ten, but about one magnetic run in fifty ended in another state."}, "notes": ["The moments are spins alone, and a site's is that within a sphere whose radius is about 0.4 of its atom's shortest bond.", "A label such as Sc2 counts that element's sites, in the structure's order.", "The polarisation is averaged over about 0.1 eV.", "r²SCAN can give a metal moments that are too large, or that the real one lacks, and can choose the wrong order."], "caution": "Some of these results are doubtful; see the notes after them.", "values": {"magnetic_order": "ferromagnetic", "kind_of_order_is_decided_in_this_method": false, "net_moment_μB_per_formula_unit": 0.97, "magnetisation_T": 0.096, "site_moments_μB": {"Sc2": 0.34, "Sc3": 0.3, "Zr": -0.05}, "spin_polarisation_at_fermi_level_percent": 28, "list_of_orders": [{"order": "parallel spins", "energy_meV_per_magnetic_atom": 0}, {"order": "spins opposed in none of the Sc2–Sc2 pairs at 3.37 Å, none at 5.85 Å, none of the Sc3–Sc3 pairs at 6.81 Å and all of the Sc2–Sc3 pairs at 7.11 Å", "energy_meV_per_magnetic_atom": 3.0}, {"order": "spins opposed in none of the Sc2–Sc2 pairs at 3.37 Å and half at 5.85 Å (0.4 μB on only half of the Sc)", "energy_meV_per_magnetic_atom": 14.1}, {"order": "spins opposed in all of the Zr–Zr pairs at 2.97 Å, 3/4 of the Sc2–Sc2 pairs at 3.37 Å and half at 5.85 Å (0.2 μB on only half of the Sc and 0.2 μB on Zr)", "energy_meV_per_magnetic_atom": 30}]}, "structure": {"cell": {"a": 18.767, "b": 3.374, "c": 7.64, "beta": 103.03}, "sites": [["Sc", "4i", -0.0052, 0, 0.2876], ["Sc", "4i", 0.2018, 0, 0.3213], ["Sc", "4i", 0.1872, 0, 0.8699], ["Zr", "4i", 0.4189, 0, 0.9475], ["In", "4i", 0.383, 0, 0.463]], "relaxed_in": "r²SCAN", "starting_structure": "a calculated one from the Alexandria database"}, "ground_state": {"method": "r²SCAN", "program": "dft", "energy_above_hull_meV_per_atom": 75}, "notes_on_the_results": {"notes": ["By their coarse meshes of k-points, the list's energies can be several meV off.", "The magnetic order is undecided, since the lowest states are too close to rank with confidence. One of them has opposed spins and no net moment, and the values are for another.", "This is the lowest state found from 30 collinear starts. The list's distances and energies, per magnetic atom, are from rougher runs with fewer k-points, on the structure relaxed from parallel spins. With the full k-points, and relaxed only where that promised a gain, the best other state lies 2.6 meV per magnetic atom higher. The list leaves out further states, from +21 up. The atoms that count as magnetic here are 2/3 of the Sc."]}}